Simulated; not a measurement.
{"formula": "TiN", "space_group": "R3m", "property": "band gap", "method": {"name": "HSE06, without phonons or spin–orbit coupling", "program": "dft", "known_error": "In our tests HSE06 closed several narrow gaps, of up to 0.3 eV, and an optical one of 0.75 eV. A zero can also be false where the real crystal has a lower symmetry."}, "notes": ["The calculation keeps the crystal's symmetry, so it could miss a gap that needs orbitals or charges to order, or atoms to pair."], "caution": "The crystal's structure or ground state is in some doubt; see the notes after the results.", "values": {"band_gap_eV": 0.0}, "measured": ["Measured on TiN (phase not stated): band gap 0 eV (metallic, no gap).", "Measured on TiN (rock-salt (B1), Fm-3m): band gap 0 eV (a metal, no gap)."], "structure": {"cell": {"a": 2.945, "c": 15.333}, "sites": [["Ti", "3a", 0, 0, 0], ["Ti", "3a", 0, 0, 0.1763], ["N", "3a", 0, 0, 0.419], ["N", "3a", 0, 0, 0.5917]], "relaxed_in": "r²SCAN", "starting_structure": "a calculated one from the Alexandria database"}, "ground_state": {"method": "r²SCAN", "program": "dft", "energy_above_hull_meV_per_atom": 105, "band_gap_eV": 0.0, "magnetic_order": "none"}, "notes_on_the_results": {"notes": ["The valence and conduction bands overlap, by at least 0.37 eV.", "The remaining notes are on the crystal's structure and ground state.", "The crystal lies 105 meV per atom above another structure of this formula, a measured one (COD 1100036) in space group Fm-3m.", "The ground state's bands, in r²SCAN, touch or overlap only slightly, and that functional can close a real gap."]}, "run_times": {"this_property": ["HSE06 single point with band energies (4 atoms, 400 k-points, bands at 5 k-points): 14 s on 16 vCPUs (AMD EPYC).", "HSE06 single point (4 atoms, 400 k-points): 7 s on 16 vCPUs (AMD EPYC).", "Together these used 5.6 vCPU-minutes."]}}